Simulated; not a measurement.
{"formula": "Y3Ag3SbS8", "space_group": "R-3m", "property": "optical response and colour of a metal", "method": {"name": "r²SCAN", "program": "dft", "known_error": "In our tests on 21 metals, its reflectance near 633 nm missed the measured one by 4 percentage points in the median, but by 19 to 28 in copper, TiN and AuAl₂, and in an earlier test by 38 in VN."}, "notes": ["The spectrum is that of independent particles, without local fields or spin–orbit coupling. The free electrons' damping isn't calculated, but taken as 0.1 eV. The transitions between bands are smeared by 0.1 eV, and their lifetimes, which would smooth peaks and dips, are left out.", "A reflectance is a flat surface's at normal incidence, and the colour is that of its mirror reflection in daylight. They and ε are means over polarisations. The film is free-standing and has that mean ε, and the sunlight is AM1.5G. The sphere is far smaller than the wavelength, and a value for a range is a mean over photon energy.", "r²SCAN puts the filled d bands of Ag too high, so any transitions from them begin too low, in a true metal by some tenths of an eV.", "The lowest plasmon is taken as the first energy at which ε₁ rises through zero with an ε₂ under 2, or under 5 if that zero is sharp. The strongest peak of energy loss can lie far higher. Over 8 eV ε₁ often grazes zero, so the plasmon can be many eV wide, and another zero could have counted. Its energy hasn't been tested against measurement."], "structure": {"cell": {"a": 7.927, "c": 18.736}, "sites": [["Ag", "9d", 0.5, 0, 0.5], ["Y", "9e", 0.5, 0, 0], ["Sb", "3a", 0, 0, 0], ["S", "6c", 0, 0, 0.2542], ["S", "18h", 0.1596, 0.8404, 0.0782]], "relaxed_in": "r²SCAN", "starting_structure": "a calculated one from the Alexandria database"}, "values": {"unscreened_plasma_energy_of_free_electrons_eV": 1.64, "least_unscreened_plasma_energy_over_polarisations_eV": 0.14, "polarisation_of_plasmon_and_onset": "across c", "lowest_plasmon_eV": 16.31, "interband_onset_eV": 0.69, "reflectance_percent": {"450 nm": 27, "550 nm": 26, "633 nm": 23, "650 nm": 23}, "permittivity_at_633_nm": {"ε1": 8.2, "ε2": 0.31}, "interband_ε2": {"0.5 eV": 0.27, "0.75 eV": 1.1, "1 eV": 1.1, "1.25 eV": 0.35, "1.5 eV": 0.17, "2 eV": 0.36, "3 eV": 3.5, "5 eV": 11}, "colour_CIELAB": {"L*": 57, "a*": -1, "b*": -3, "C*": 3}, "sunlight_absorbed_by_an_opaque_piece_percent": 78, "daylight_through_a_10_nm_film_percent": 75, "width_of_hyperbolic_range_eV": 0.29, "absorption_of_a_small_sphere_in_water_um2_per_um3": {"400 to 700 nm": 2.7, "700 to 1350 nm": 1.1}, "mean_interband_ε2_from_800_to_2500_nm": 0.68}, "ground_state": {"method": "r²SCAN", "program": "dft", "energy_above_hull_meV_per_atom": 56, "magnetic_order": "none"}, "notes_on_the_results": {"notes": ["The free electrons' plasma energy is 1.64 eV (2.0 across c and 0.1 along c). The plasmon is given for light polarised across c, where the crystal conducts best. That polarisation's ε₁ first rises through zero at 0.68 eV, but with an ε₂ of 2.2 that is too damped to count as a plasmon. With such a loss a zero counts only if its width is under a fifth of its energy, and this one's width is 0.18 eV, which depends on the assumed damping. The lowest zero that is sharp, or has little loss, is the plasmon at 16.31 eV.", "Up to 8 eV, the mean ε₂ of the transitions between bands has local peaks of 1.3 at 0.9 eV, 5.0 at 3.3 eV and 12 at 5.7 eV. For light polarised across c, the ε₂ of the transitions between bands first reaches 1 at 0.69 eV. A clear window, in which it stays under 1 just above the plasmon, is looked for only where the plasmon lies under 5 eV.", "Between 0.5 and 5 eV, a small sphere of it in water absorbs with its most prominent peak at 0.58 eV, where its cross-section for each volume is 16 μm² per μm³ and ε is −3.1 + 2.6i for the polarisation that absorbs most. By 5 eV that cross-section has risen further, to 26. The sphere's plasmon needs ε₁ near −3.5 and a small ε₂.", "From 0.3 eV, the lowest energy that is looked at, to 0.59 eV the crystal is hyperbolic: ε₁ is negative for one polarisation and positive for another, and in both larger in size than ε₂. The loss matters least at 0.38 eV, where ε is −18 + 6.9i across c and 7.4 + 0.05i along c. Its upper end is set by the negative ε₁, and just beyond it ε is −2.3 + 2.5i across c.", "The remaining notes are on the crystal's structure and ground state.", "The ground state's Fermi level lies about 0.3 eV below a gap of about 1.8 eV, with 1 hole between them for every 15 atoms."]}, "run_times": {"this_property": ["r²SCAN single point with independent-particle optics (15 atoms, 6×6×6 k-mesh, 188 bands, k·p interpolation between the k-points): 1.8 min on 4 vCPUs (AMD EPYC)."]}}